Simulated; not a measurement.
{"reaction": "SnH2(OH2) → SnH2 + H2O", "what": "Loss of OH2 from aquadihydridotin as a neutral molecule, in the gas", "ligands": {"OH2": "aqua"}, "about": "Each species is calculated as one uncharged molecule in vacuum, in its lowest form found, whatever its form in a real solid, liquid or vapour. Molecules are chosen to fill series, and some have never been made.", "series": ["Loss of OH2 from MH2(OH2) as a neutral molecule, in the gas", "Loss of L from SnH2L as a neutral molecule, in the gas"], "method": {"program": "The DFT code, in Gaussian basis sets, with all electrons and scalar relativity (X2C).", "structures": "Shapes, conformers and spins were searched with the learned potential OrbMol-v2. The lowest few of each spin were then relaxed in PBE0-D3(BJ), which also gave the harmonic vibrations. That used x2c-TZVPPall on C and H, and the energies' basis on other atoms.", "energies": "Single points on those structures, each with a search for lower electronic states, in x2c-TZVPPall (quadruple zeta from K on) with added diffuse functions, and with no counterpoise correction. Open shells are unrestricted, and so is a singlet where that lowers it. Each species has the spin that is lowest in ωB97M-V, which is the main method. ωB97M(2) is a double hybrid.", "CCSD(T)": "On restricted Hartree–Fock orbitals, in x2c-TZVPPall, plus MP2's change on going to x2c-QZVPPall with added diffuse functions. Hf to Hg instead have cc-pwCVTZ-PP and cc-pwCVQZ-PP, with core potentials. The valence is correlated, with any shells just under it, and the rest is frozen. It isn't extrapolated to a complete basis.", "thermal_terms": "An ideal gas at 1 bar, of rigid rotors with PBE0-D3(BJ)'s unscaled harmonic vibrations. The entropy of modes under about 100 cm⁻¹ is damped by Grimme's formula. Only one conformer counts, so entropies and free energies of floppy molecules are rough. All the methods share these terms, and the spin–orbit shift.", "charges_and_bond_orders": "Intrinsic charges and spin populations come from the DFT code's own form of intrinsic atomic orbitals, and bond orders are Wiberg–Mayer indices in similar orbitals.", "spin_orbit_coupling": "Its shift is that of self-consistent two-component PBE0, in a triple-zeta basis with spin–orbit core potentials on heavy atoms. A light degenerate radical has its first-order lowering instead, and a free F, Cl or Br atom has its hydride's shift plus that lowering (an atom's from the DFT code's built-in PBE atom)."}, "check_against_measurements": "This reaction counts as unchecked, as the check had too few cases like it. On 25 measured binding enthalpies of neutral ligands (mostly CO on transition metals, and amines and ethers on group 13), ωB97M-V is off by a mean of 13 kJ/mol (12%), and misses the marks that were set beforehand.", "check_of_the_search": "Of 139 random reactions that were searched again, with 2.5 times the effort and other random starts, 0 of 263 species and 2 of 32 saddles came out over 4 kJ/mol lower. The largest fall in a barrier was 41 kJ/mol (13%). The reaction enthalpies moved by a mean of 0.1 kJ/mol (0.04%). That leaves out 1 whose repeat hadn't ended.", "products_less_reactants": {"enthalpy_at_298_K_kJ_per_mol": {"ωB97M-V": 49.8, "PBE0-D3(BJ)": 50.7, "r²SCAN-D4": 56.8, "ωB97M(2)": 49.1, "CCSD(T)": 45.0}, "agreement": "The 5 values agree on its sign. They span 12 kJ/mol, or 24% of ωB97M-V's.", "its_parts_kJ_per_mol": {"ωB97M-V electronic energy": 58.6, "spin–orbit shift": -0.8, "PBE0-D3(BJ) zero-point energy": -11.6, "heating to 298 K": 3.6}, "PBE0-D3(BJ)_entropy_at_298_K_J_per_mol_K": 115, "ωB97M-V_Gibbs_energy_at_1_bar_kJ_per_mol": {"298 K": 16, "500 K": -8, "700 K": -31}, "D3(BJ)_dispersion's_part_of_PBE0's_value_kJ_per_mol": 4.1}, "the_broken_bond_in_PBE0-D3(BJ)": {"ligand": "OH2", "distances_Å": {"Sn–O": 2.455}, "bond_order": 0.27, "relaxed_force_constant_N_per_m": 44, "ligand's_intrinsic_charge_e": 0.14, "ligand's_Bader_charge_e": 0.05, "electronic_energy_to_part_the_unrelaxed_fragments_kJ_per_mol": 60, "their_relaxation_afterwards_kJ_per_mol": {"the rest": 0, "the ligand": 0}}, "ceilings_on_the_rate": {"method": "A rough ceiling, as no path was searched: the equilibrium constant, times the rate at which the two products would rejoin if every collision of hard spheres 5 Å across did so, and at most kT/h. A barrier to rejoining, a change of spin or the need to line up makes the real rate lower, perhaps by powers of ten. It's the forward rate alone, in the high-pressure limit, so a small molecule at a reactor's pressure can be far slower, and a surface far faster. The rates aren't checked against measurements, and an error of 10 kJ/mol changes one 8-fold at 300 °C. The methods share their entropies, whose error can be tenfold too, and isn't in the spread.", "200 °C": {"log10_of_the_rate_per_s": {"ωB97M-V": 10.5, "PBE0-D3(BJ)": 10.4, "r²SCAN-D4": 9.8, "ωB97M(2)": 10.6, "CCSD(T)": 11.1}, "spread_across_methods_in_powers_of_ten": 1.3, "in_ωB97M-V": {"set_by": "the products' parting", "ΔH_kJ_per_mol": 48, "log10_of_the_prefactor_of_exp(−ΔH/RT)_per_s": 15.9}}, "300 °C": {"log10_of_the_rate_per_s": {"ωB97M-V": 11.4, "PBE0-D3(BJ)": 11.4, "r²SCAN-D4": 10.8, "ωB97M(2)": 11.5, "CCSD(T)": 11.9}, "spread_across_methods_in_powers_of_ten": 1.1, "in_ωB97M-V": {"set_by": "the products' parting", "ΔH_kJ_per_mol": 47, "log10_of_the_prefactor_of_exp(−ΔH/RT)_per_s": 15.7}}, "400 °C": {"log10_of_the_rate_per_s": {"ωB97M-V": 12.1, "PBE0-D3(BJ)": 12.0, "r²SCAN-D4": 11.5, "ωB97M(2)": 12.1, "CCSD(T)": 12.5}, "spread_across_methods_in_powers_of_ten": 0.9, "in_ωB97M-V": {"set_by": "the products' parting", "ΔH_kJ_per_mol": 46, "log10_of_the_prefactor_of_exp(−ΔH/RT)_per_s": 15.6}}}, "species": [{"species": "SnH2(OH2)", "name": "aquadihydridotin", "formula": "H4OSn", "spin": "singlet", "starts_relaxed": {"by the learned potential": 40, "by DFT, until clearly higher": 4}, "in_PBE0-D3(BJ)": {"bonds_to_the_centre": [{"ligand": "H", "count": 2, "distances_Å": {"Sn–H": 1.788}, "bond_order": 0.95, "relaxed_force_constant_N_per_m": 160, "ligand's_intrinsic_charge_e": -0.2}, {"ligand": "OH2", "count": 1, "distances_Å": {"Sn–O": 2.455}, "bond_order": 0.27, "relaxed_force_constant_N_per_m": 44, "ligand's_intrinsic_charge_e": 0.14}], "angles_degrees": {"H–Sn–H": [91], "H–Sn–O": [81]}, "centre's_charge_e": {"intrinsic": 0.25, "Bader": 0.86}, "dipole_moment_D": 2.52, "highest_filled_level_eV": -6.05, "orbital_gap_eV": 4.35, "zero_point_energy_kJ_per_mol": 93.7, "entropy_at_298_K_J_per_mol_K": 304, "strongest_harmonic_infrared_bands_[cm⁻¹,km/mol]": [[370, 338], [772, 83], [1643, 78], [1662, 1019], [3919, 96]], "atoms_Å": "Sn 0.000 0.000 0.000; H -0.832 -1.497 0.514; H 1.019 -0.038 1.468; O -1.604 0.959 1.593; H -2.112 0.180 1.837; H -1.058 1.155 2.360"}}, {"species": "SnH2", "name": "tin dihydride", "formula": "H2Sn", "spin": "singlet", "spins_tried": ["singlet", "triplet"], "starts_relaxed": {"by the learned potential": 18, "by DFT, until clearly higher": 6}, "in_PBE0-D3(BJ)": {"bonds_to_the_centre": [{"ligand": "H", "count": 2, "distances_Å": {"Sn–H": 1.774}, "bond_order": 0.97, "relaxed_force_constant_N_per_m": 176, "ligand's_intrinsic_charge_e": -0.16}], "angles_degrees": {"H–Sn–H": [91]}, "centre's_charge_e": {"intrinsic": 0.32, "Bader": 0.84}, "dipole_moment_D": 0.67, "highest_filled_level_eV": -6.62, "orbital_gap_eV": 3.63, "zero_point_energy_kJ_per_mol": 25.4, "entropy_at_298_K_J_per_mol_K": 230, "strongest_harmonic_infrared_bands_[cm⁻¹,km/mol]": [[786, 76], [1730, 846]], "atoms_Å": "Sn 0.000 0.000 0.000; H 1.169 0.105 -1.330; H 1.075 -1.102 0.882"}}, {"species": "H2O", "name": "water", "formula": "H2O", "smiles": "O", "spin": "singlet"}], "run_times": ["search over shapes, conformers and spins, with the learned potential OrbMol-v2, 3 runs (3 to 6 atoms): 13 to 43 s each on 4 vCPUs (AMD EPYC).", "PBE0-D3(BJ) relaxations and vibrations, in the DFT code, 3 runs (3 to 6 atoms): 7 to 138 s each on 4 vCPUs (AMD EPYC).", "single points in four functionals, with PBE0's charges and bond orders, in the DFT code, 3 runs (3 to 6 atoms): 13 to 67 s each on 4 vCPUs (AMD EPYC).", "PBE0 single points without and with spin–orbit coupling, in the DFT code, 3 runs (3 to 6 atoms): 3 to 6 s each on 4 vCPUs (AMD EPYC).", "CCSD(T) in a triple-zeta basis, and MP2 in a quadruple-zeta one, in the DFT code (6 atoms): 12 s on 8 vCPUs (AMD EPYC).", "CCSD(T) in a triple-zeta basis, and MP2 in a quadruple-zeta one, in the DFT code, 2 runs (3 atoms): 3 to 6 s each on 4 vCPUs (AMD EPYC).", "PBE0-D3(BJ) single points of the two unrelaxed fragments, in the DFT code (3 atoms): 10 s on 4 vCPUs (AMD EPYC)."]}